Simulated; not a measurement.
{"formula": "V4W2Ga3C3", "space_group": "C2/c", "property": "orbital make-up of the electronic states", "method": {"name": "r²SCAN, with Löwdin's projections of the states", "program": "our DFT code", "known_error": "In our tests on 61 crystals, our DFT code and VASP agreed within 0.05 eV on a centre and 1 point on a share nine times in ten, but another choice of orbitals often changes a share by 10 to 60% of itself, and typically moves a centre by 0.1 eV, or by 0.3 for an early metal's d and 0.7 for a metal's p."}, "notes": ["Our DFT code projects the states on free atoms' orbitals, made orthogonal by Löwdin's method, and our own script averages over energy, so counts and shares are approximate.", "A shell's centre is the mean energy of the middle 80% of its filled states, over all its element's atoms, and its marks are the means around their 10% and 90% points. Its count includes its share of the bonds, so a formally empty shell has one too.", "Energies are from the Fermi level, and states are counted down to −17 eV. A shell may have gaps between its marks, so its centre is a mean and needn't be a level. Weight in a distant band can pull a mark far out, and the centre too.", "Densities of states are of both spins, and are converged to about 5%, except beside narrow peaks and in dips. Those at the Fermi level are averaged over about 0.1 eV, so beside a steep edge they take in its tail.", "The rest of the states lies in shells that aren't named, such as most elements' outer s, or in no orbital, as between the atoms. Most metals' empty p shells aren't projected on, so their neighbours' counts and shares take in part of that weight.", "These states are calculated without spin–orbit coupling, which would split W 5d."], "values": {"filled_shells": {"V 3d": {"electrons_per_atom": 3.9, "centre_eV": -2.78, "lower_mark_eV": -6.8, "upper_mark_eV": -0.4}, "W 5d": {"electrons_per_atom": 4.9, "centre_eV": -3.97, "lower_mark_eV": null, "upper_mark_eV": -0.9}, "Ga 4s": {"electrons_per_atom": 1.1, "centre_eV": -7.0, "lower_mark_eV": -9.9, "upper_mark_eV": -3.6}, "Ga 4p": {"electrons_per_atom": 2.3, "centre_eV": -3.83, "lower_mark_eV": -8.5, "upper_mark_eV": -1.6}, "C 2p": {"electrons_per_atom": 3.3, "centre_eV": -5.42, "lower_mark_eV": -7.1, "upper_mark_eV": -3.6}}, "states_at_the_fermi_level_per_eV_per_atom": 0.48, "mean_states_per_eV_per_atom_in_ranges_from_the_fermi_level": {"−1.5 to 0 eV": 0.41, "−0.3 to 0 eV": 0.41, "0 to 0.3 eV": 0.71, "0 to 1.5 eV": 0.85}, "shares_at_the_fermi_level_percent": {"V 3d": 70, "W 5d": 20, "Ga 4p": 5, "C 2p": 2, "the rest": 2}, "states_at_the_fermi_level_per_eV_per_atom_of_its_element": {"V 3d": 1.02, "W 5d": 0.57, "Ga 4s": 0.009, "Ga 4p": 0.097, "C 2p": 0.044}}, "structure": {"cell": {"a": 8.897, "b": 5.138, "c": 13.19, "beta": 102.99}, "sites": [["V", "8f", 0.112, 0.0833, 0.0863], ["V", "8f", 0.2213, 0.0835, 0.4137], ["W", "8f", 0.0536, 0.4165, 0.9103], ["Ga", "4e", 0, 0.9302, 0.25], ["Ga", "8f", 0.1736, 0.4096, 0.2502], ["C", "4c", 0.25, 0.25, 0], ["C", "8f", 0.0857, 0.243, 0.5]], "relaxed_in": "r²SCAN", "starting_structure": "a calculated one from the Open Quantum Materials Database"}, "ground_state": {"method": "r²SCAN", "program": "our DFT code", "energy_above_hull_meV_per_atom": 34, "magnetic_order": "none"}, "notes_on_the_results": {"notes": ["Part of W 5d lies far down, among the s bands, which pull its lower mark down to −8.7 eV, so that isn't given as a value.", "Within 1.5 eV of the Fermi level the density of states, per eV and atom and averaged over about 0.1 eV, is highest (1.39) at +1.35 eV. Within 1.5 eV of the Fermi level it is lowest (0.31) at −1.10 eV."]}, "run_times": {"this_property": ["Our DFT code, r²SCAN single point with density of states (24 atoms, 192 k-points, 1,125-point k-mesh for the density of states): 83 s on 16 vCPUs (AMD EPYC)."]}}